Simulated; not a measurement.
{"material": "amorphous Ta₅₄Si₃₄Ti₁₂ oxide", "family": "optical oxide films and glasses", "design": {"base": "Ta", "second": "Si", "second_percent": 34, "third": "Ti", "third_percent": 12, "fourth": null, "fourth_percent": 0}, "nominal_atomic_percent": {"O": 69.42, "Si": 10.4, "Ta": 16.51, "Ti": 3.67}, "method": "One cell of this glass, which learned potentials quenched from the melt and DFT then relaxed. One cell's values scatter about the glass's. Springs kept the hot anions from pairing. So fast a quench leaves more disorder than a real glass has, and the composition may really crystallise or unmix. VASP then calculated the cells in r²SCAN+rVV10 at one k-point, without spin. A cell counts as relaxed if no force is over 0.15 eV/Å. A learned potential proposes how the ions follow a strain or a field, and directions in which it slides are pinned. That can leave one cell's modulus a fifth too high. The moduli are Voigt's averages, an upper bound. Neighbours are counted within 1.32 times the cation's usual distance to its three nearest anions, and their means are over the cations. The mean bond length averages each kind of bond's median. The formation energy is from the elements' crystals and molecules, whose runs had their own cutoff and k-meshes, with no correction. The electrons' responses are plain r²SCAN's. The spectrum is of independent electrons on a finer mesh, with the empty bands raised by HSE06's shift. Tauc's line is fitted where α is 30,000 to 200,000 per cm, and no gap is given where it ends well below the cells' lowest transitions. The index is at 633 nm, from ε∞ in a finite field, with that spectrum's dispersion.", "check_against_measurements": {"summary": "Against measurements on dense films and bulk glasses of oxides and oxynitrides, this method's mean error, and its root-mean-square error in a change, were: density 1% low and 5% (45 cases); Young's modulus 18% low and 21% (29 cases); index 1% high and 3% (34 cases); dielectric constant κ 3% low and 37% (76 cases); Tauc gap 13% low and 23% (31 cases, and 1 with no value). Over amorphous materials of all sorts, they were 1% high and 2% for 50 bond lengths, and 1% high and 13% for 53 coordination numbers. No formation energy or thermal conductivity was compared.", "properties": {"density": {"bar": "met", "least_change_taken_as_resolved": "12%"}, "Young's modulus": {"bar": "missed, with an error in a change of 21% (23% among films), against a bar of 11% and 64% for predicting no change", "least_change_taken_as_resolved": "26%"}, "refractive index": {"bar": "missed, with an error in a change of 4.1% among films, against a bar of 3.5% and 19% for predicting no change", "least_change_taken_as_resolved": "7%"}, "dielectric constant κ": {"bar": "missed, with an error in a change of 37% (45% among films), against a bar of 15% and 90% for predicting no change", "least_change_taken_as_resolved": "57%"}, "Tauc gap": {"bar": "missed, with an error in a change of 23%, against a bar of 9% and 39% for predicting no change", "least_change_taken_as_resolved": "26%"}, "mean bond length": {"bar": "missed, with an error in a change of 2.7% among films, against a bar of 2% and 22% for predicting no change", "least_change_taken_as_resolved": "4%"}, "mean coordination number": {"bar": "missed, with an error in a change of 13% (15% among films), against a bar of 10% and 69% for predicting no change", "least_change_taken_as_resolved": "17%"}}}, "atoms_in_the_cell": {"O": 68, "Si": 11, "Ta": 16, "Ti": 3}, "density_g_per_cm3": 5.378, "youngs_modulus_gpa": 84.438, "mean_coordination": 4.933, "mean_bond_length_angstrom": 1.838, "formation_energy_ev_per_atom": -3.005, "static_dielectric_constant": 10.875, "refractive_index": 1.89, "tauc_gap_ev": 5.021, "bulk_modulus_gpa": 53.738, "shear_modulus_gpa": 34.099, "electronic_dielectric_constant": 3.449, "hse06_gap_between_levels_at_gamma_ev": 4.946, "failures": [], "structure_from_the_learned_potential": {"cubic_cell_side_angstrom": 11.123, "positions_angstrom": {"O": [[6.25, 3.069, 5.412], [7.258, 4.367, 0.367], [8.466, 10.081, 4.656], [6.702, 1.133, 3.751], [3.668, 3.068, 5.159], [9.203, 7.765, 0.051], [8.171, 0.899, 6.718], [10.12, 1.433, 2.829], [3.686, 7.52, 1.277], [0.4, 6.569, 3.367], [8.711, 6.722, 3.163], [1.347, 5.754, 1.033], [9.486, 0.19, 0.497], [4.041, 8.62, 5.639], [6.367, 7.614, 4.715], [0.089, 0.607, 7.342], [1.91, 3.381, 10.046], [8.531, 3.719, 3.134], [9.924, 7.842, 5.284], [7.872, 10.114, 10.174], [10.135, 5.103, 4.961], [2.279, 6.344, 9.528], [4.509, 4.277, 10.337], [10.47, 9.103, 2.697], [6.387, 9.739, 6.298], [6.74, 3.363, 9.164], [5.579, 5.489, 8.09], [1.894, 9.04, 2.875], [4.564, 1.816, 10.378], [6.844, 7.048, 0.506], [0.149, 3.226, 7.888], [2.426, 1.151, 8.475], [1.494, 7.993, 5.669], [5.0, 0.806, 5.514], [7.863, 9.225, 2.207], [8.252, 5.752, 9.286], [0.426, 10.899, 4.232], [11.123, 4.983, 10.159], [1.712, 5.176, 5.404], [7.376, 5.646, 6.231], [1.345, 2.133, 3.998], [4.009, 1.002, 3.017], [3.131, 6.636, 3.634], [4.66, 2.453, 7.577], [10.204, 1.937, 5.406], [0.258, 5.979, 7.349], [5.45, 9.963, 3.883], [0.146, 3.997, 2.45], [4.807, 7.256, 10.061], [0.716, 11.118, 1.6], [7.317, 1.437, 10.959], [2.952, 4.388, 8.078], [0.012, 7.584, 9.372], [10.821, 2.349, 0.423], [9.706, 5.548, 1.039], [3.377, 4.178, 2.96], [2.284, 10.387, 6.62], [5.899, 2.909, 1.876], [3.219, 9.224, 10.52], [9.215, 1.207, 9.101], [6.284, 5.087, 3.772], [1.074, 8.112, 0.464], [2.807, 8.186, 7.902], [8.736, 3.529, 7.368], [1.123, 10.034, 8.964], [2.225, 2.624, 1.341], [4.758, 5.77, 5.684], [5.641, 9.285, 0.465]], "Si": [[1.469, 0.005, 7.816], [4.886, 2.388, 5.993], [11.05, 1.349, 4.184], [6.276, 6.023, 5.124], [4.392, 8.352, 0.086], [5.532, 8.942, 5.177], [5.196, 0.436, 3.896], [8.506, 0.481, 10.349], [2.653, 8.819, 6.418], [0.661, 10.071, 2.853], [10.579, 1.019, 1.326]], "Ta": [[9.038, 8.512, 3.711], [7.521, 8.84, 0.468], [6.158, 2.891, 10.927], [3.451, 2.573, 9.096], [0.216, 6.561, 5.516], [2.06, 7.233, 2.246], [9.778, 1.894, 7.328], [6.785, 3.255, 3.47], [1.02, 4.701, 8.528], [10.904, 6.823, 11.051], [1.813, 8.392, 9.538], [3.355, 5.025, 4.662], [7.421, 4.73, 7.977], [9.924, 5.142, 3.117], [0.924, 3.787, 0.676], [4.151, 5.709, 9.237]], "Ti": [[8.102, 5.872, 0.041], [2.832, 2.441, 3.053], [7.308, 0.002, 5.516]]}}, "structure_relaxed_by_dft": {"cubic_cell_side_angstrom": 11.105, "positions_angstrom": {"O": [[6.257, 3.06, 5.415], [7.245, 4.37, 0.397], [8.473, 10.086, 4.672], [6.694, 1.136, 3.729], [3.667, 3.057, 5.155], [9.189, 7.787, 0.084], [8.134, 0.914, 6.737], [10.082, 1.408, 2.808], [3.692, 7.516, 1.287], [0.414, 6.542, 3.368], [8.68, 6.684, 3.171], [1.353, 5.738, 1.037], [9.456, 0.147, 0.483], [4.052, 8.588, 5.625], [6.399, 7.616, 4.704], [0.109, 0.611, 7.286], [1.911, 3.4, 10.012], [8.511, 3.713, 3.125], [9.881, 7.813, 5.286], [7.832, 10.1, 10.104], [10.125, 5.082, 4.969], [2.248, 6.324, 9.515], [4.509, 4.276, 10.305], [10.439, 9.054, 2.719], [6.38, 9.73, 6.3], [6.738, 3.379, 9.164], [5.595, 5.475, 8.084], [1.894, 9.016, 2.883], [4.564, 1.809, 10.366], [6.825, 7.07, 0.505], [0.144, 3.218, 7.871], [2.422, 1.143, 8.472], [1.488, 7.994, 5.658], [4.995, 0.8, 5.494], [7.826, 9.217, 2.229], [8.263, 5.759, 9.293], [0.412, 10.877, 4.231], [11.093, 4.972, 10.153], [1.715, 5.178, 5.405], [7.387, 5.648, 6.217], [1.327, 2.138, 3.977], [4.0, 0.997, 2.996], [3.157, 6.632, 3.648], [4.672, 2.449, 7.573], [10.152, 1.936, 5.376], [0.257, 5.989, 7.348], [5.456, 9.946, 3.877], [0.136, 3.968, 2.431], [4.781, 7.245, 10.046], [0.703, 11.068, 1.595], [7.323, 1.445, 10.944], [2.951, 4.387, 8.04], [11.101, 7.58, 9.368], [10.814, 2.308, 0.399], [9.692, 5.547, 1.046], [3.353, 4.174, 2.96], [2.322, 10.372, 6.602], [5.859, 2.917, 1.867], [3.2, 9.217, 10.498], [9.228, 1.201, 9.08], [6.252, 5.08, 3.767], [1.078, 8.096, 0.484], [2.825, 8.145, 7.89], [8.748, 3.538, 7.367], [1.115, 9.997, 8.913], [2.225, 2.619, 1.312], [4.761, 5.787, 5.701], [5.626, 9.299, 0.46]], "Si": [[1.481, 0.001, 7.785], [4.887, 2.379, 5.985], [11.017, 1.345, 4.163], [6.275, 6.02, 5.118], [4.381, 8.353, 0.088], [5.537, 8.929, 5.17], [5.191, 0.435, 3.87], [8.488, 0.473, 10.309], [2.666, 8.794, 6.405], [0.646, 10.031, 2.862], [10.55, 0.986, 1.308]], "Ta": [[8.975, 8.5, 3.718], [7.511, 8.864, 0.465], [6.142, 2.887, 10.921], [3.451, 2.571, 9.08], [0.205, 6.557, 5.51], [2.069, 7.207, 2.256], [9.773, 1.891, 7.307], [6.766, 3.246, 3.464], [1.018, 4.697, 8.517], [10.877, 6.82, 11.05], [1.806, 8.365, 9.518], [3.363, 5.02, 4.671], [7.437, 4.738, 7.973], [9.901, 5.127, 3.121], [0.904, 3.775, 0.664], [4.137, 5.705, 9.191]], "Ti": [[8.071, 5.875, 0.065], [2.819, 2.44, 3.026], [7.295, 0.017, 5.523]]}}, "run_times": ["melt and quench on the learned potential PET-MAD-S 1.6 (with VASP's single points, to correct its pressure), 6 runs (98 to 102 atoms): 6,349 to 8,073 s each on 4 vCPUs (AMD EPYC).", "r²SCAN+rVV10 relaxation in VASP, 6 runs (98 to 102 atoms): 598 to 1,772 s each on 16 vCPUs (AMD EPYC, Intel Xeon).", "r²SCAN response to a field in VASP, 4 runs (98 atoms): 1,966 to 2,519 s each on 16 vCPUs (AMD EPYC).", "r²SCAN+rVV10 force constants in VASP, 4 runs (98 atoms): 497 to 1,247 s each on 16 vCPUs (AMD EPYC, Intel Xeon).", "r²SCAN+rVV10 elastic constants in VASP, 6 runs (98 to 102 atoms): 774 to 2,236 s each on 16 vCPUs (AMD EPYC, Intel Xeon).", "HSE06 levels in VASP, 4 runs (98 atoms): 189 to 272 s each on 16 vCPUs (AMD EPYC, Intel Xeon).", "r²SCAN optical spectrum in VASP, 4 runs (98 atoms): 435 to 930 s each on 16 vCPUs (AMD EPYC, Intel Xeon).", "r²SCAN response to a field in VASP (again, by damped steps, as the Born charges had missed their sum rule), 2 runs (98 atoms): 3,152 to 3,629 s each on 16 vCPUs (AMD EPYC)."]}